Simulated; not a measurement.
{"formula": "Mg4PdGa2", "space_group": "Cmmm", "property": "Bader charges", "method": {"name": "r²SCAN, with Bader's analysis of the density", "program": "our DFT code", "known_error": "In our tests on over 100 crystals, our DFT code's and VASP's mean charges of an element differed by 0.01 e in the median, and by about 0.3 e at most, in perchlorates, where our DFT code's match a calculation with all the electrons."}, "notes": ["Sites are numbered by element in the order of the structure's list, and are given only where an element's atoms differ by 0.05 e or more.", "A Bader charge is not an oxidation state: in a salt it's usually smaller, and in an alloy it also counts how the atoms share the space.", "Our own script averages the atoms' charges, and gives any maximum of the density on a bond between two like atoms of a non-metal or metalloid to those atoms.", "Electrons between the atoms, as in an electride, count as an atom's unless the density has a maximum there."], "structure": {"cell": {"a": 7.211, "b": 8.458, "c": 4.31}, "sites": [["Mg", "4e", 0.25, 0.25, 0], ["Mg", "4h", 0.2897, 0, 0.5], ["Pd", "2a", 0, 0, 0], ["Ga", "4j", 0, 0.2112, 0.5]], "relaxed_in": "r²SCAN", "starting_structure": "a calculated one from the Alexandria database"}, "values": {"mean_charges_e": {"Mg": 1.49, "Pd": -2.29, "Ga": -1.83}, "charges_of_unlike_sites_e": {"Mg1": 1.51, "Mg2": 1.46}, "mean_basin_volumes_Å3": {"Mg": 7.4, "Pd": 34.7, "Ga": 33.5}}, "ground_state": {"method": "r²SCAN", "program": "our DFT code", "energy_above_hull_meV_per_atom": 39, "magnetic_order": "none"}, "run_times": {"this_property": ["Our DFT code, r²SCAN single point with Bader charges (7 atoms, 686 k-points): 22 s on 4 vCPUs (AMD EPYC)."]}}